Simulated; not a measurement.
{"formula": "PdSO3", "space_group": "C2/m", "property": "electric field gradients and quadrupole couplings", "method": {"name": "r²SCAN+rVV10", "program": "dft", "known_error": "In our tests on 74 crystals, 83 quadrupole couplings of various elements lay typically 10% from the measured ones, and within 25% four times in five, though small ones can be far off."}, "notes": ["The gradients are for atoms at rest. Vzz is the tensor's principal value of largest size. A coupling is the size of eQVzz/h, for the isotope's tabulated quadrupole moment Q (Stone, IAEA, INDC(NDS)-0833, 2021). A site's number counts its element's sites in the structure's order."], "caution": "The crystal's structure or ground state is in some doubt; see the notes after the results.", "values": {"sites": {"Pd": {"Vzz_1e21_V_per_m2": null}, "S": {"Vzz_1e21_V_per_m2": -20.8, "asymmetry": 0.22, "isotope": "33S", "quadrupole_coupling_size_MHz": 34.9, "highest_NQR_line_MHz": 17.6}, "O1": {"Vzz_1e21_V_per_m2": -15.8, "asymmetry": 0.69, "Vzz_axis": "at 84° to its shortest bond (to S)", "isotope": "17O", "quadrupole_coupling_size_MHz": 9.76, "highest_NQR_line_MHz": 2.72}, "O2": {"Vzz_1e21_V_per_m2": 13.1, "asymmetry": 0.34, "Vzz_axis": "at 15° to its shortest bond (to S)", "isotope": "17O", "quadrupole_coupling_size_MHz": 8.09, "highest_NQR_line_MHz": 2.37}}}, "structure": {"cell": {"a": 6.387, "b": 6.996, "c": 6.944, "beta": 116.46}, "sites": [["Pd", "4e", 0.25, 0.25, 0], ["S", "4i", 0.1629, 0, 0.3388], ["O", "4i", 0.1059, 0, 0.854], ["O", "8j", 0.2628, 0.1779, 0.2877]], "relaxed_in": "r²SCAN+rVV10", "starting_structure": "a calculated one from the Alexandria database"}, "ground_state": {"method": "r²SCAN+rVV10", "program": "dft", "energy_above_hull_meV_per_atom": 129, "magnetic_order": "none"}, "notes_on_the_results": {"notes": ["In 10²¹ V/m², Vzz comes out as −21.7 (asymmetry 0.19) at Pd. That isn't given as a value, since it's what is left of large parts that cancel, on which our codes have disagreed.", "By Löwdin's projections, O1's p orbital along the axis of Vzz holds 1.89 electrons, and the two across it 1.51 each on average; O2's p orbital along the axis of Vzz holds 1.41 electrons, and the two across it 1.75 each on average. These counts move charge from anions to cations, so they compare only between sites with like neighbours, and to about 0.03 electron. In our tests such counts followed large changes of a gradient, but not always those of about 10%.", "The remaining notes are on the crystal's structure and ground state.", "Another structure of this formula, one from Alexandria in space group P2_1/m, lies 76 meV per atom below the crystal.", "In our tests on compounds of Rh, Ir, Pd, Pt or Au with oxygen or a halogen, so narrow a gap in r²SCAN+rVV10 was typically 45 to 65% narrower than HSE06's, which may itself be too wide."]}, "run_times": {"this_property": ["r²SCAN+rVV10 single point with electric field gradients (10 atoms, 288 k-points): 7 s on 16 vCPUs (AMD EPYC).", "r²SCAN+rVV10 single point (10 atoms, 288 k-points): 6 s on 16 vCPUs (AMD EPYC).", "Together these used 3.5 vCPU-minutes."]}}